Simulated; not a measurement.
{"formula": "Ru2Ge3", "space_group": "P-4c2", "property": "orbital make-up of the electronic states", "method": {"name": "r²SCAN, with Löwdin's projections of the states", "program": "our DFT code", "known_error": "In our tests on 61 crystals, our DFT code and VASP agreed within 0.05 eV on a centre and 1 point on a share nine times in ten, but another choice of orbitals often changes a share by 10 to 60% of itself, and typically moves a centre by 0.1 eV, or by 0.3 for an early metal's d and 0.7 for a metal's p."}, "notes": ["Our DFT code projects the states on free atoms' orbitals, made orthogonal by Löwdin's method, and our own script averages over energy, so counts and shares are approximate.", "A shell's centre is the mean energy of the middle 80% of its filled states, over all its element's atoms, and its marks are the means around their 10% and 90% points. Its count includes its share of the bonds, so a formally empty shell has one too.", "Energies are from the valence-band top, and states are counted down to −12 eV, or −17 for Ge 4s and Ge 4p. A shell may have gaps between its marks, so its centre is a mean and needn't be a level. Weight in a distant band can pull a mark far out, and the centre too.", "The shares of the highest filled and the lowest empty state are means over any states that are degenerate with them. Those within 0.3 eV can differ, since a flatter band nearby can outweigh that state.", "The rest of the states lies in shells that aren't named, such as most elements' outer s, or in no orbital, as between the atoms. Most metals' empty p shells aren't projected on, so their neighbours' counts and shares take in part of that weight.", "The remaining notes are on the crystal's structure and ground state.", "A real form can lie above another if it is made at high pressure or temperature. DFT can also misrank two forms, as r²SCAN puts rutile above anatase, and hcp Co above bcc.", "In an intermetallic compound, boride, carbide or silicide of a transition metal, the gap in r²SCAN can be too wide as well as too narrow."], "values": {"filled_shells": {"Ru 4d": {"electrons_per_atom": 7.5, "centre_eV": -2.86, "lower_mark_eV": -5.9, "upper_mark_eV": -1.0}, "Ge 4s": {"electrons_per_atom": 1.4, "centre_eV": -8.97, "lower_mark_eV": -11.5, "upper_mark_eV": -3.9}, "Ge 4p": {"electrons_per_atom": 2.5, "centre_eV": -4.05, "lower_mark_eV": -8.5, "upper_mark_eV": -1.5}}, "shares_within_0.3_eV_of_the_valence_band_top_percent": {"Ge 4p": 66, "Ge 4s": 15, "Ru 4d": 14, "the rest": 6}, "shares_within_0.3_eV_of_the_conduction_band_bottom_percent": {"Ru 4d": 73, "Ge 4p": 18, "Ge 4s": 7, "the rest": 2}, "shares_of_the_highest_filled_state_percent": {"Ge 4p": 69, "Ge 4s": 19, "Ru 4d": 7, "the rest": 6}, "shares_of_the_lowest_empty_state_percent": {"Ru 4d": 78, "Ge 4p": 19, "Ge 4s": 1, "the rest": 3}}, "structure": {"cell": {"a": 5.736, "c": 9.278}, "sites": [["Ru", "2a", 0, 0, 0.25], ["Ru", "2d", 0.5, 0.5, 0], ["Ru", "4i", 0, 0.5, 0.1233], ["Ge", "4e", 0.3265, 0.3265, 0.25], ["Ge", "8j", 0.1517, 0.2823, 0.9143]], "relaxed_in": "r²SCAN", "starting_structure": "a calculated one from the Materials Project"}, "ground_state": {"method": "r²SCAN", "program": "our DFT code", "energy_above_hull_meV_per_atom": 6, "magnetic_order": "none"}, "notes_on_the_results": {"notes": ["The remaining notes are on the crystal's structure and ground state.", "The crystal lies 6 meV per atom above another structure of this formula, one from the Materials Project in space group Pbcn."]}, "run_times": {"this_property": ["Our DFT code, r²SCAN single point with density of states (20 atoms, 100 k-points, 600-point k-mesh for the density of states): 74 s on 16 vCPUs (AMD EPYC)."]}}